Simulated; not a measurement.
{"subject": "A step of wet etching: the Si–N bond of Si(NHSiH₃)₂(NH₂)–NHSiH₃, attacked in water by H₃PO₄, with 3 further water molecules", "context": "The cluster is a free molecule that stands for one site of silicon nitride, with no lattice to hold it. The etchant is met in hot phosphoric acid. Clusters and etchants are crossed systematically, so this needn't be a workable etch, and one step's rate isn't a film's etch rate.", "cluster_smiles": "N[Si:1](N[SiH3])(N[SiH3])[NH:2][SiH3]", "etchant_smiles": "[OH:3]P(O)(O)=O", "numbered_atoms": "1 is the centre, 2 leaves it, and 3 or an atom like it attacks. Protons on N, O, S and halogens are free to move, so the names are of the starting forms.", "total_charge": 0, "method": {"search": "A learned potential (OrbMol-v2), with a correction for the solvent that we fitted to DFT, searched at random for the complexes, intermediates and saddles, with protons passing directly or by way of the other molecules. It kept only paths on which the named etchant breaks the named bond, though a water may bind the centre too, and which leave the cluster's other bonds whole. So an attack by another of the molecules, on another bond or on a capping group may be faster. Most of that search ran on a quicker network that we taught to copy the potential, which then refined the lowest. All structures are closed shells, so no path by way of radicals, or of the solid's own electrons and holes, was searched.", "structures_and_vibrations": "B3LYP-D4 in PySCF, in a C-PCM continuum of water with SMD's radii (but at least 2 Å for metals), then converged the lowest candidates, followed each saddle downhill to both its ends by relaxations in short steps, and gave the vibrations, by differences of its forces. Its basis is def2-SVP on H to F, and def2-TZVP on heavier atoms without the main groups' f functions, with diffuse functions on N, chalcogens and halogens. Every structure, vibration and energy here is from DFT or beyond. ", "energies": "Final energies are single points by PySCF, in the def2-TZVPD basis with density fitting, in SMD's continuum of water at 25 °C, with SMD18's radii for Br and I and at least 2 Å for each metal. Elements past Kr have def2's scalar-relativistic core potentials, and there is no other relativity, no spin–orbit coupling and no counterpoise correction. The second continuum is C-PCM, with 1.2 times the van der Waals radii (1.32 Å for H, and at least 2.4 Å for metals) and no surface tensions. The values in a vacuum are on the same structures. There most ions with two or more negative charges don't bind their last electrons, which only the basis holds in. CCSD(T) is a composite estimate of its basis limit in a vacuum, with ωB97M-V's solvation energy added: Hartree–Fock in quadruple zeta, MP2's correlation extrapolated from triple and quadruple zeta (both by PySCF), and Psi4's DLPNO-CCSD(T) less its local MP2 in triple zeta, with its normal cut-offs, but for a tight one on pairs and looser ones on triples. The bases are jun-cc-pV(n+d)Z for H, B to F and Al to Cl, cc-pwCVnZ for the d block, and aug-cc-pwCVnZ less its highest diffuse shell for the heavier p block, with core potentials from Cu on. The d block's outer cores and the heavier p block's d shells are correlated, and other cores are frozen. On 14 small reactions of ours, the local approximation was 0.014 eV (0.6% of their mean size) from canonical CCSD(T) on average, and at most 0.04 eV (3%), and bound every complex a little too weakly.", "charges_and_bond_orders": "Charges, Wiberg's bond orders (both in intrinsic atomic orbitals) and frontier levels are ωB97M-V's in SMD. Atoms are numbered by their lines in that point's own structure, and angles are in degrees.", "free_energies": "A free energy adds to each method's energy the zero-point and thermal terms of a rigid rotor and harmonic oscillator, with Grimme's free-rotor entropy for soft modes, at 1 mol/L. Each state is the lowest arrangement that was found for it, with no symmetry number or entropy of conformers, so values are for one bond. Changes of conformer and of hydrogen bonds, the moves of protons away from an intermediate's centre or within the reactants' and products' complexes, and a metal's uptake of water are all taken to be fast.", "barriers_and_rates": "The barrier is the largest rise in free energy along the path, from the separate reactants, their complex, or any intermediate that is reached before that rise's top. B3LYP-D4, with estimated thermal terms, judges which minima off the path are so reached. But where such a minimum seemed deep enough to raise the barrier, and its way in lay within about 30 kJ/mol of that top, ωB97M-V at 25 °C settles it for all methods. Every method's barrier is along the path that is lowest by ωB97M-V, which needn't be its own lowest. Rates are Eyring's, with no tunnelling or recrossing. The continuum is that of pure water at 25 °C at every temperature, which is a rough stand-in for a hot or concentrated bath, and its own entropy is counted in the energy. Bringing molecules together costs a gas's entropy here, so a barrier from the separate reactants probably grows too fast with temperature, by roughly 15 kJ/mol in 100 K, and these rates give no reliable activation energy."}, "known_errors": "These calculations missed their check against measurements, in every method. On 31 measured rates of molecules in water, ωB97M-V's barriers are 13 kJ/mol (17%) off on average, which is over a hundredfold in rate. It orders 49 of 53 clearly different pairs of molecules' rates rightly, but its differences are about as far off as the measured ones are large. Against 19 etch rates of Si, Ge and their compounds, each taken as one site's barrier, it's 27 kJ/mol (30%) off, and orders only 16 of 21 clear pairs rightly, so it doesn't predict selectivities. Its 22 activation energies are 30 kJ/mol (51%) too low on average. No molecule tested an oxidation, fluoride's attack on Si, or any bond of Si or Ge but Si–O, and nothing tested HfO₂, ZrO₂, a low-k film or any III–V compound but AlN. For Si–N bonds, ωB97M-V's barriers are 38 kJ/mol (40%) too low on average against six etch rates of silicon nitride, and they wrongly make it faster than silica in dilute HF. In our own tests, three new searches in place of the one, with an earlier and less thorough way of following them up, moved 102 barriers by 4 kJ/mol (6%) on average, 13 of them by over 10, and by at most 26. Converging and vibrating the structures again in a triple-zeta basis on every atom moved 21 smaller cases' barriers by 1.2 kJ/mol (1.4%) on average, and by at most 4. The forces leave out the grid's response. Adding it, on a finer grid, moved 34 structures' free energies by 0.3 kJ/mol on average (0.4% of a typical barrier), and by at most 3.", "separate_reactants": {"about": "The zero of every level is the cluster alone at 1 mol/L, and the etchant together with its waters at 1 mol/L, each in the continuum.", "cluster": {"centre": "Si2", "centre's_charge": 1.76, "centre's_neighbours": [{"atoms": "Si2–N7", "group": "NH(Si), which leaves", "length_ang": 1.724, "bond_order": 0.75, "charge": -1.2, "hydrogen_bonds_accepted": 0}, {"atoms": "Si2–N1", "group": "NH₂", "length_ang": 1.716, "bond_order": 0.82, "charge": -1.05, "hydrogen_bonds_accepted": 0, "angle_from_the_leaving_atom": 110}, {"atoms": "Si2–N3", "group": "NH(Si)", "length_ang": 1.729, "bond_order": 0.73, "charge": -1.2, "hydrogen_bonds_accepted": 0, "angle_from_the_leaving_atom": 106}, {"atoms": "Si2–N5", "group": "NH(Si)", "length_ang": 1.72, "bond_order": 0.76, "charge": -1.19, "hydrogen_bonds_accepted": 0, "angle_from_the_leaving_atom": 109}], "highest_filled_eV": -9.426, "lowest_empty_eV": 0.859}, "etchant_with_its_waters": {"molecules": "H₃PO₄ + 3 H₂O", "highest_filled_eV": -11.023, "imaginary_modes_counted_as_real_per_cm": ["14i"]}}, "mechanism": "associative: the centre takes a new group, and the bond breaks afterwards", "lowest_path_found": [{"point": "the reactants' complex", "molecules": "Si₄H₁₅N₄⁺ + H₂PO₄⁻ + 3 H₂O", "free_energy_at_25_C_kJ_per_mol": {"ωB97M-V": -10.6, "PBE0-D3(BJ)": -20.6, "r²SCAN-D4": -17.8, "LC-ωPBE-D3(BJ)": -16.8, "ωB97M-V in C-PCM": -5.6}, "energy_without_thermal_terms_by_ωB97M-V_kJ_per_mol": -77.4, "centre": "Si2", "centre's_charge": 1.77, "centre's_neighbours": [{"atoms": "Si2–N7", "group": "NH(Si), which leaves", "length_ang": 1.7, "bond_order": 0.82, "charge": -1.19, "hydrogen_bonds_accepted": 0}, {"atoms": "Si2–N1", "group": "NH₃", "length_ang": 1.825, "bond_order": 0.57, "charge": -0.8, "hydrogen_bonds_accepted": 0, "angle_from_the_leaving_atom": 106}, {"atoms": "Si2–N3", "group": "NH(Si)", "length_ang": 1.696, "bond_order": 0.81, "charge": -1.19, "hydrogen_bonds_accepted": 0, "angle_from_the_leaving_atom": 113}, {"atoms": "Si2–N5", "group": "NH(Si)", "length_ang": 1.698, "bond_order": 0.82, "charge": -1.19, "hydrogen_bonds_accepted": 0, "angle_from_the_leaving_atom": 113}], "imaginary_modes_counted_as_real_per_cm": ["11i"]}, {"point": "saddle 1", "what": "Between the two ends of its descents, Si2–O11 forms.", "unstable_mode_per_cm": "64i", "that_mode_mostly_changes": ["Si2–O11"], "free_energy_at_25_C_kJ_per_mol": {"ωB97M-V": 19.2, "PBE0-D3(BJ)": 17.7, "r²SCAN-D4": 17.2, "LC-ωPBE-D3(BJ)": 16.5, "ωB97M-V in C-PCM": 30.7}, "energy_without_thermal_terms_by_ωB97M-V_kJ_per_mol": -66.0, "centre": "Si2", "centre's_charge": 1.73, "centre's_neighbours": [{"atoms": "Si2–N7", "group": "NH(Si), which leaves", "length_ang": 1.729, "bond_order": 0.77, "charge": -1.16, "hydrogen_bonds_accepted": 1}, {"atoms": "Si2–N1", "group": "NH₃", "length_ang": 1.856, "bond_order": 0.55, "charge": -0.77, "hydrogen_bonds_accepted": 0, "angle_from_the_leaving_atom": 113}, {"atoms": "Si2–N3", "group": "NH(Si)", "length_ang": 1.704, "bond_order": 0.83, "charge": -1.16, "hydrogen_bonds_accepted": 0, "angle_from_the_leaving_atom": 123}, {"atoms": "Si2–N5", "group": "NH(Si)", "length_ang": 1.754, "bond_order": 0.72, "charge": -1.19, "hydrogen_bonds_accepted": 0, "angle_from_the_leaving_atom": 101}, {"atoms": "Si2–O11", "group": "O(P)", "length_ang": 2.269, "bond_order": 0.21, "charge": -1.02, "hydrogen_bonds_accepted": 0, "angle_from_the_leaving_atom": 81}]}, {"point": "intermediate 1", "what": "an adduct", "molecules": "Si₄H₁₇PN₄O₄ + 3 H₂O", "free_energy_at_25_C_kJ_per_mol": {"ωB97M-V": -20.0, "PBE0-D3(BJ)": -22.5, "r²SCAN-D4": -25.7, "LC-ωPBE-D3(BJ)": -25.7, "ωB97M-V in C-PCM": -14.3}, "energy_without_thermal_terms_by_ωB97M-V_kJ_per_mol": -103.9, "centre": "Si2", "centre's_charge": 1.71, "centre's_neighbours": [{"atoms": "Si2–N7", "group": "NH(Si), which leaves", "length_ang": 1.782, "bond_order": 0.67, "charge": -1.15, "hydrogen_bonds_accepted": 1}, {"atoms": "Si2–N1", "group": "NH₃", "length_ang": 2.039, "bond_order": 0.41, "charge": -0.76, "hydrogen_bonds_accepted": 0, "angle_from_the_leaving_atom": 90}, {"atoms": "Si2–N3", "group": "NH(Si)", "length_ang": 1.727, "bond_order": 0.78, "charge": -1.17, "hydrogen_bonds_accepted": 0, "angle_from_the_leaving_atom": 116}, {"atoms": "Si2–N5", "group": "NH(Si)", "length_ang": 1.725, "bond_order": 0.8, "charge": -1.16, "hydrogen_bonds_accepted": 0, "angle_from_the_leaving_atom": 118}, {"atoms": "Si2–O9", "group": "O(P)", "length_ang": 1.83, "bond_order": 0.46, "charge": -0.96, "hydrogen_bonds_accepted": 0, "angle_from_the_leaving_atom": 94}]}, {"point": "saddle 2", "what": "Between the two ends of its descents, H31 moves from O13 to N7.", "unstable_mode_per_cm": "860i", "that_mode_mostly_changes": ["N7–H31", "O13–H31"], "free_energy_at_25_C_kJ_per_mol": {"ωB97M-V": -18.2, "PBE0-D3(BJ)": -25.2, "r²SCAN-D4": -30.2, "LC-ωPBE-D3(BJ)": -27.5, "ωB97M-V in C-PCM": -9.6}, "energy_without_thermal_terms_by_ωB97M-V_kJ_per_mol": -97.2, "centre": "Si2", "centre's_charge": 1.71, "centre's_neighbours": [{"atoms": "Si2–N7", "group": "NH(Si), which leaves", "length_ang": 1.815, "bond_order": 0.61, "charge": -1.08, "hydrogen_bonds_accepted": 1}, {"atoms": "Si2–N1", "group": "NH₃", "length_ang": 2.035, "bond_order": 0.41, "charge": -0.76, "hydrogen_bonds_accepted": 0, "angle_from_the_leaving_atom": 88}, {"atoms": "Si2–N3", "group": "NH(Si)", "length_ang": 1.724, "bond_order": 0.79, "charge": -1.17, "hydrogen_bonds_accepted": 0, "angle_from_the_leaving_atom": 116}, {"atoms": "Si2–N5", "group": "NH(Si)", "length_ang": 1.722, "bond_order": 0.81, "charge": -1.16, "hydrogen_bonds_accepted": 0, "angle_from_the_leaving_atom": 117}, {"atoms": "Si2–O9", "group": "O(P)", "length_ang": 1.803, "bond_order": 0.48, "charge": -0.97, "hydrogen_bonds_accepted": 0, "angle_from_the_leaving_atom": 93}], "other_changing_bonds": [{"atoms": "N7–H31", "length_ang": 1.359, "bond_order": 0.36}, {"atoms": "O13–H31", "length_ang": 1.163, "bond_order": 0.47}]}, {"point": "intermediate 2", "what": "an adduct", "molecules": "Si₄H₁₇PN₄O₄ + 3 H₂O", "free_energy_at_25_C_kJ_per_mol": {"ωB97M-V": -19.0, "PBE0-D3(BJ)": -22.3, "r²SCAN-D4": -24.0, "ωB97M-V in C-PCM": -9.6}, "energy_without_thermal_terms_by_ωB97M-V_kJ_per_mol": -108.6, "centre": "Si2", "centre's_charge": 1.73, "centre's_neighbours": [{"atoms": "Si2–N7", "group": "NH₂(Si), which leaves", "length_ang": 2.002, "bond_order": 0.43, "charge": -0.93, "hydrogen_bonds_accepted": 0}, {"atoms": "Si2–N1", "group": "NH₃", "length_ang": 1.974, "bond_order": 0.45, "charge": -0.77, "hydrogen_bonds_accepted": 0, "angle_from_the_leaving_atom": 175}, {"atoms": "Si2–N3", "group": "NH(Si)", "length_ang": 1.722, "bond_order": 0.81, "charge": -1.17, "hydrogen_bonds_accepted": 0, "angle_from_the_leaving_atom": 90}, {"atoms": "Si2–N5", "group": "NH(Si)", "length_ang": 1.737, "bond_order": 0.74, "charge": -1.18, "hydrogen_bonds_accepted": 0, "angle_from_the_leaving_atom": 91}, {"atoms": "Si2–O13", "group": "O(P)", "length_ang": 1.666, "bond_order": 0.66, "charge": -0.98, "hydrogen_bonds_accepted": 0, "angle_from_the_leaving_atom": 86}]}, {"point": "saddle 3", "what": "Between the two ends of its descents, Si2–N7 breaks.", "unstable_mode_per_cm": "141i", "that_mode_mostly_changes": ["Si2–N7"], "free_energy_at_25_C_kJ_per_mol": {"ωB97M-V": -6.0, "PBE0-D3(BJ)": -8.4, "r²SCAN-D4": -9.9, "LC-ωPBE-D3(BJ)": -10.2, "ωB97M-V in C-PCM": 3.8}, "energy_without_thermal_terms_by_ωB97M-V_kJ_per_mol": -87.0, "centre": "Si2", "centre's_charge": 1.79, "centre's_neighbours": [{"atoms": "Si2–N7", "group": "NH₂(Si), which leaves", "length_ang": 2.564, "bond_order": 0.16, "charge": -0.99, "hydrogen_bonds_accepted": 0}, {"atoms": "Si2–N1", "group": "NH₃", "length_ang": 1.884, "bond_order": 0.52, "charge": -0.78, "hydrogen_bonds_accepted": 0, "angle_from_the_leaving_atom": 175}, {"atoms": "Si2–N3", "group": "NH(Si)", "length_ang": 1.698, "bond_order": 0.84, "charge": -1.17, "hydrogen_bonds_accepted": 0, "angle_from_the_leaving_atom": 81}, {"atoms": "Si2–N5", "group": "NH(Si)", "length_ang": 1.704, "bond_order": 0.79, "charge": -1.19, "hydrogen_bonds_accepted": 0, "angle_from_the_leaving_atom": 84}, {"atoms": "Si2–O13", "group": "O(P)", "length_ang": 1.635, "bond_order": 0.72, "charge": -0.97, "hydrogen_bonds_accepted": 0, "angle_from_the_leaving_atom": 81}]}, {"point": "the products' complex", "molecules": "Si₃H₁₄PN₃O₅ + SiH₅N + 2 H₂O", "free_energy_at_25_C_kJ_per_mol": {"ωB97M-V": -55.1, "PBE0-D3(BJ)": -58.4, "r²SCAN-D4": -63.4, "LC-ωPBE-D3(BJ)": -62.0, "ωB97M-V in C-PCM": -46.6}, "energy_without_thermal_terms_by_ωB97M-V_kJ_per_mol": -138.4, "centre": "Si2", "centre's_charge": 1.77, "centre's_neighbours": [{"atoms": "Si2–N7", "group": "NH₂(Si), which leaves", "length_ang": 6.07, "bond_order": 0, "charge": -0.99, "hydrogen_bonds_accepted": 1}, {"atoms": "Si2–N1", "group": "NH₃", "length_ang": 2.001, "bond_order": 0.42, "charge": -0.77, "hydrogen_bonds_accepted": 0}, {"atoms": "Si2–N3", "group": "NH₂(Si)", "length_ang": 1.861, "bond_order": 0.53, "charge": -0.97, "hydrogen_bonds_accepted": 0}, {"atoms": "Si2–N5", "group": "NH(Si)", "length_ang": 1.718, "bond_order": 0.79, "charge": -1.17, "hydrogen_bonds_accepted": 0}, {"atoms": "Si2–O13", "group": "O(P)", "length_ang": 1.751, "bond_order": 0.55, "charge": -0.99, "hydrogen_bonds_accepted": 0}, {"atoms": "Si2–O14", "group": "OH", "length_ang": 1.648, "bond_order": 0.78, "charge": -0.92, "hydrogen_bonds_accepted": 0}]}], "barrier": {"at_25_C_kJ_per_mol": {"ωB97M-V": 29.9, "PBE0-D3(BJ)": 38.3, "r²SCAN-D4": 35.0, "LC-ωPBE-D3(BJ)": 33.3, "ωB97M-V in C-PCM": 36.3}, "range_over_the_methods_kJ_per_mol": 8.4, "that_range_as_percent_of_ωB97M-V's_barrier": 28, "by_ωB97M-V_it_runs": "from the reactants' complex to saddle 1", "its_parts_by_ωB97M-V_kJ_per_mol": {"energy_in_a_vacuum": 55.4, "the_continuum": -44.1, "zero_point_energy": 8.4, "thermal_enthalpy": -6.0, "minus_T_times_entropy": 16.2}, "the_same_rise_by_the_structures'_B3LYP-D4_kJ_per_mol": 44.4}, "rates": [{"celsius": 25, "barrier_by_ωB97M-V_kJ_per_mol": 29.9, "log10_of_the_rate_per_second_with_1_mol_per_L_of_etchant": {"ωB97M-V": 7.6, "PBE0-D3(BJ)": 6.1, "r²SCAN-D4": 6.7, "LC-ωPBE-D3(BJ)": 7.0, "ωB97M-V in C-PCM": 6.4}, "log10_of_the_dilute_rate_constant_from_the_separate_reactants_by_ωB97M-V_L_per_mol_s": 9.4}, {"celsius": 80, "barrier_by_ωB97M-V_kJ_per_mol": 32.0, "log10_of_the_rate_per_second_with_1_mol_per_L_of_etchant": {"ωB97M-V": 8.1, "PBE0-D3(BJ)": 6.9, "r²SCAN-D4": 7.4, "LC-ωPBE-D3(BJ)": 7.6, "ωB97M-V in C-PCM": 6.5}}, {"celsius": 160, "barrier_by_ωB97M-V_kJ_per_mol": 50.1, "log10_of_the_rate_per_second_with_1_mol_per_L_of_etchant": {"ωB97M-V": 6.9, "PBE0-D3(BJ)": 7.1, "r²SCAN-D4": 7.2, "LC-ωPBE-D3(BJ)": 7.2, "ωB97M-V in C-PCM": 5.5}}], "net_reaction": {"about": "That bond's reaction with the neutral reagent, between separate molecules in the continuum with no explicit water, each at 1 mol/L but for water, which is pure. The form of N[Si](N[SiH3])(N[SiH3])OP(=O)(O)O that is used has NH₃(Si) and O(P) in place of the named form's NH₂(Si) and OH(P), since none was found that is clearly lower by ωB97M-V. Against eight measured equilibria, ωB97M-V's net reactions are 28 kJ/mol (109%) too favourable for the four in which HF replaces a borate's OH, and 6 (47%) off on average for the rest.", "smiles": "N[Si](N[SiH3])(N[SiH3])N[SiH3] + O=P(O)(O)O >> N[SiH3] + N[Si](N[SiH3])(N[SiH3])OP(=O)(O)O", "free_energy_at_25_C_kJ_per_mol": {"ωB97M-V": -59.3, "PBE0-D3(BJ)": -60.3, "r²SCAN-D4": -65.7, "LC-ωPBE-D3(BJ)": -60.6, "CCSD(T)": -60.9, "ωB97M-V in C-PCM": -51.6}, "energy_without_thermal_terms_by_ωB97M-V_kJ_per_mol": -71.2}, "starts_in_the_search": 10467, "series": ["Si(NH₂)–NHSiH₃, with NH₂ or NHSiH₃ on the centre, in which what changes is the number of NHSiH₃ groups on the centre", "Si(NHSiH₃)₂(NH₂)–NHSiH₃ with each etchant"], "structures_ang": {"the separate cluster": ["N -1.683 1.967 0.838", "Si -0.598 0.756 0.290", "N 0.693 1.296 -0.725", "Si 1.184 0.576 -2.216", "N 0.126 0.011 1.661", "Si 1.791 -0.418 1.836", "N -1.451 -0.433 -0.621", "Si -1.485 -2.130 -0.303", "H -1.323 2.717 1.427", "H -2.371 2.342 0.186", "H 1.184 2.150 -0.459", "H 2.419 1.266 -2.667", "H 1.474 -0.873 -2.068", "H 0.166 0.707 -3.294", "H -0.473 -0.176 2.466", "H 2.691 0.764 1.925", "H 2.274 -1.250 0.705", "H 1.926 -1.196 3.094", "H -2.026 -0.116 -1.403", "H -2.265 -2.776 -1.390", "H -2.129 -2.464 0.996", "H -0.123 -2.722 -0.276"], "the reactants' complex": ["N 1.405 -1.164 -1.415", "Si 0.840 0.572 -1.413", "N -0.084 0.791 -0.008", "Si 0.273 1.829 1.335", "N -0.123 0.814 -2.790", "Si -1.725 1.492 -2.817", "N 2.253 1.517 -1.422", "Si 2.494 3.010 -2.278", "O -0.176 -2.589 1.666", "P -1.218 -2.648 0.581", "O -2.143 -1.349 0.601", "O -0.748 -2.811 -0.835", "O -2.187 -3.865 1.005", "O -2.851 -0.416 2.948", "O 2.362 -1.707 1.204", "O -0.440 -1.154 3.930", "H 0.593 -1.829 -1.333", "H 1.951 -1.422 -2.245", "H -0.884 0.164 0.136", "H 1.442 1.358 2.125", "H -0.920 1.849 2.214", "H 0.570 3.206 0.871", "H 0.269 0.571 -3.702", "H -2.133 1.584 -4.238", "H -1.755 2.845 -2.208", "H -2.696 0.643 -2.083", "H 3.037 1.208 -0.844", "H 3.627 3.721 -1.640", "H 2.813 2.796 -3.714", "H 1.269 3.842 -2.205", "H -2.905 -4.034 0.372", "H -2.440 -1.018 1.510", "H 1.983 -1.359 -0.565", "H -2.887 0.551 2.882", "H -2.011 -0.611 3.440", "H 2.469 -0.883 1.702", "H 1.445 -2.016 1.415", "H -0.312 -1.730 3.132", "H -0.457 -1.761 4.685"], "saddle 1": ["N -1.713 0.943 -0.041", "Si -0.227 0.334 0.889", "N 0.998 1.500 1.100", "Si 2.313 1.975 0.075", "N -0.990 0.250 2.466", "Si -0.547 0.716 4.064", "N 0.111 -1.337 0.604", "Si 0.240 -2.493 1.902", "O -1.146 -0.154 -2.955", "P 0.272 0.548 -2.700", "O 0.591 0.472 -1.223", "O 1.341 -0.319 -3.503", "O 0.208 1.911 -3.314", "O 1.269 -2.832 -2.640", "O -1.175 3.383 -1.440", "O -1.310 -2.454 -1.617", "H -2.530 1.052 0.569", "H -1.528 1.878 -0.478", "H 1.061 1.887 2.041", "H 1.956 2.860 -1.055", "H 3.175 2.797 0.978", "H 3.167 0.863 -0.406", "H -1.907 -0.206 2.441", "H 0.783 1.373 4.020", "H -1.524 1.669 4.657", "H -0.467 -0.450 4.986", "H 0.744 -1.502 -0.179", "H 0.822 -3.723 1.306", "H 1.124 -2.051 3.011", "H -1.089 -2.822 2.469", "H -1.257 -1.045 -2.517", "H -1.991 0.326 -0.814", "H 1.393 -1.269 -3.181", "H 1.851 -2.997 -1.882", "H 0.358 -2.865 -2.272", "H -0.547 3.939 -0.955", "H -0.638 2.963 -2.159", "H -2.117 -2.983 -1.531", "H -1.076 -2.135 -0.714"], "intermediate 1": ["N -3.534 1.373 0.678", "Si -1.702 0.522 0.400", "N -1.563 1.402 -1.080", "Si -0.397 1.196 -2.342", "N -2.446 -1.021 0.603", "Si -1.784 -2.602 0.366", "N -1.111 1.355 1.860", "Si -0.511 2.999 1.770", "O -0.093 -0.275 0.049", "P 1.257 -0.512 0.766", "O 2.268 0.609 0.316", "O 1.819 -1.875 0.528", "O 0.993 -0.221 2.291", "O 3.782 -0.192 -1.644", "O 4.573 -2.042 0.282", "O 1.916 -2.201 -2.269", "H -3.946 1.129 1.585", "H -3.506 2.397 0.649", "H -2.327 2.025 -1.335", "H -0.321 -0.196 -2.854", "H 0.972 1.624 -1.974", "H -0.855 2.060 -3.464", "H -3.442 -1.037 0.816", "H -1.179 -2.796 -0.974", "H -0.771 -2.970 1.384", "H -2.923 -3.549 0.499", "H -1.747 1.238 2.655", "H 0.650 3.032 0.856", "H -1.537 3.956 1.275", "H -0.098 3.414 3.132", "H 0.188 0.411 2.351", "H 2.852 0.359 -0.482", "H -4.212 1.083 -0.035", "H 3.149 -0.799 -2.092", "H 4.300 -0.811 -1.078", "H 4.811 -2.929 -0.027", "H 3.599 -2.076 0.435", "H 1.069 -1.868 -2.602", "H 1.807 -2.211 -1.291"], "saddle 2": ["N -3.429 1.381 0.874", "Si -1.644 0.508 0.436", "N -1.568 1.471 -0.992", "Si -0.442 1.326 -2.303", "N -2.411 -1.024 0.612", "Si -1.800 -2.607 0.259", "N -0.961 1.273 1.933", "Si -0.393 2.954 1.844", "O -0.070 -0.261 0.007", "P 1.297 -0.526 0.712", "O 2.331 0.538 0.164", "O 1.792 -1.918 0.459", "O 1.077 -0.159 2.201", "O 3.663 -0.386 -1.903", "O 4.476 -2.290 -0.025", "O 1.675 -2.321 -2.315", "H -4.147 1.140 0.182", "H -3.800 1.091 1.785", "H -2.342 2.102 -1.192", "H -0.375 -0.042 -2.875", "H 0.933 1.751 -1.960", "H -0.944 2.236 -3.369", "H -3.396 -1.032 0.869", "H -1.236 -2.725 -1.107", "H -0.772 -3.064 1.224", "H -2.963 -3.528 0.364", "H -1.586 1.150 2.738", "H 0.718 3.001 0.874", "H -1.484 3.863 1.419", "H 0.076 3.335 3.196", "H 0.132 0.518 2.224", "H 2.833 0.245 -0.667", "H -3.390 2.405 0.897", "H 2.970 -0.982 -2.271", "H 4.195 -1.000 -1.347", "H 3.533 -2.191 0.254", "H 4.997 -1.980 0.731", "H 0.822 -1.959 -2.601", "H 1.635 -2.292 -1.332"], "intermediate 2": ["N 0.956 1.140 -1.580", "Si 0.605 0.130 0.078", "N -0.042 1.518 0.864", "Si -0.114 3.206 0.469", "N 2.278 -0.314 0.214", "Si 3.389 0.162 1.452", "N 0.136 -0.989 1.671", "Si 0.813 -2.658 1.672", "O -2.105 0.455 -1.922", "P -1.579 -1.048 -1.780", "O -1.096 -1.485 -3.132", "O -2.607 -1.904 -1.091", "O -0.321 -0.933 -0.810", "O -2.774 -1.083 1.451", "O 1.544 -0.984 -3.490", "O -3.436 1.282 0.229", "H 1.662 1.877 -1.491", "H 1.310 0.482 -2.301", "H -0.454 1.343 1.780", "H -0.956 3.471 -0.727", "H 1.236 3.753 0.174", "H -0.688 3.909 1.639", "H 2.737 -0.510 -0.679", "H 3.985 1.507 1.222", "H 2.657 0.203 2.741", "H 4.502 -0.815 1.537", "H -0.902 -1.032 1.713", "H -0.122 -3.503 2.451", "H 0.925 -3.162 0.294", "H 2.125 -2.608 2.347", "H -4.392 1.321 0.073", "H 0.419 -0.519 2.539", "H 0.115 1.559 -1.991", "H -3.367 -1.605 2.010", "H -3.300 0.489 0.802", "H 0.578 -1.209 -3.437", "H 1.693 -0.724 -4.410", "H -2.781 -1.513 0.551", "H -2.628 0.790 -1.131"], "saddle 3": ["N 1.448 1.195 -1.769", "Si 0.985 0.119 -0.293", "N 0.195 1.285 0.656", "Si 0.052 3.018 0.599", "N 2.540 -0.381 0.192", "Si 3.434 0.186 1.564", "N 0.195 -1.407 1.610", "Si 0.978 -2.969 1.474", "O -2.036 -0.024 -1.869", "P -1.224 -1.299 -1.888", "O -0.942 -1.935 -3.206", "O -1.899 -2.392 -0.949", "O 0.184 -1.001 -1.175", "O -2.855 -1.457 1.336", "O -0.953 2.198 -2.921", "O -3.332 0.967 0.263", "H 2.094 1.957 -1.533", "H 1.934 0.627 -2.472", "H -0.303 0.889 1.452", "H -1.242 3.467 0.029", "H 1.151 3.565 -0.230", "H 0.157 3.541 1.982", "H 3.066 -0.949 -0.476", "H 4.711 -0.565 1.610", "H 3.730 1.640 1.482", "H 2.673 -0.039 2.817", "H -0.829 -1.449 1.566", "H 0.170 -4.044 2.112", "H 1.180 -3.336 0.056", "H 2.285 -2.890 2.165", "H -4.247 1.136 -0.007", "H 0.433 -0.943 2.490", "H 0.626 1.620 -2.259", "H -3.642 -1.913 1.669", "H -3.154 -0.550 1.060", "H -1.432 1.386 -2.606", "H -0.978 2.148 -3.888", "H -2.282 -2.051 -0.085", "H -2.870 0.649 -0.558"], "the products' complex": ["N -1.400 1.217 2.907", "Si -0.629 0.346 1.279", "N -1.952 1.229 0.314", "Si -1.524 2.871 -0.319", "N 0.837 1.204 1.538", "Si 2.288 1.029 0.600", "N 2.642 -1.642 -3.432", "Si 3.842 -1.930 -2.188", "O -0.234 -2.445 -1.568", "P -0.471 -0.955 -1.560", "O -1.887 -0.477 -1.792", "O 0.453 -0.268 -2.661", "O 0.032 -0.350 -0.186", "O -1.129 -1.065 1.969", "O -4.260 1.091 2.043", "O -0.447 -3.457 0.879", "H -2.406 1.028 2.999", "H -0.950 0.842 3.748", "H -2.847 1.262 0.846", "H -1.252 3.737 0.845", "H -2.695 3.347 -1.082", "H -0.342 2.704 -1.181", "H 0.932 1.790 2.364", "H 3.300 1.896 1.265", "H 2.819 -0.354 0.595", "H 2.154 1.492 -0.800", "H 2.209 -2.490 -3.809", "H 4.981 -2.770 -2.647", "H 4.364 -0.611 -1.765", "H 3.169 -2.616 -1.063", "H -2.141 0.616 -0.529", "H -1.290 2.235 2.949", "H 1.295 -0.788 -2.904", "H 0.436 -3.718 1.183", "H -0.865 -1.918 1.538", "H -4.818 0.323 1.846", "H -4.872 1.843 2.073", "H -0.321 -3.153 -0.064", "H 2.979 -1.096 -4.229"]}, "run_times": ["search by a learned potential (OrbMol-v2) plus a model of solvation (39 atoms): 1,589 s on 32 vCPUs (AMD EPYC).", "convergence of saddles, with the descents to their ends, by B3LYP-D4 in C-PCM water, in PySCF, 3 runs (39 atoms): 1,520 to 1,757 s each on 16 vCPUs (AMD EPYC).", "relaxation of the lowest candidates by B3LYP-D4 in C-PCM water, in PySCF, 4 runs (39 atoms): 812 to 1,233 s each on 16 vCPUs (AMD EPYC, Intel Xeon).", "vibrations by B3LYP-D4 in C-PCM water, in PySCF, 14 runs (39 atoms): 921 to 1,599 s each on 32 vCPUs (AMD EPYC, Intel Xeon).", "search by a learned potential (OrbMol-v2) plus a model of solvation, 3 runs (17 to 23 atoms): 412 to 445 s each on 16 vCPUs (AMD EPYC, Intel Xeon).", "relaxation of the lowest candidates by B3LYP-D4 in C-PCM water, in PySCF, 2 runs (22 to 23 atoms): 413 to 446 s each on 8 vCPUs (AMD EPYC).", "vibrations by B3LYP-D4 in C-PCM water, in PySCF, 3 runs (17 to 23 atoms): 212 to 610 s each on 16 vCPUs (AMD EPYC).", "relaxation of the lowest candidates by B3LYP-D4 in C-PCM water, in PySCF, 3 runs (7 to 17 atoms): 19 to 276 s each on 4 vCPUs (AMD EPYC).", "search by a learned potential (OrbMol-v2) plus a model of solvation, 2 runs (7 to 8 atoms): 22 to 161 s each on 4 vCPUs (AMD EPYC).", "vibrations by B3LYP-D4 in C-PCM water, in PySCF, 2 runs (7 to 8 atoms): 32 to 79 s each on 4 vCPUs (AMD EPYC).", "def2-TZVPD single points in PySCF, in four functionals in SMD water, and in ωB97M-V also in C-PCM and a vacuum, 7 runs (39 atoms): 1,356 to 2,014 s each on 8 vCPUs (AMD EPYC, Intel Xeon).", "def2-TZVPD single points in PySCF, in four functionals in SMD water, and in ωB97M-V also in C-PCM and a vacuum, 5 runs (7 to 23 atoms): 45 to 832 s each on 4 vCPUs (AMD EPYC)."]}